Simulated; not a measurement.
{"formula": "La5PtGe2", "space_group": "Pbam", "property": "orbital make-up of the electronic states", "method": {"name": "r²SCAN, with Löwdin's projections of the states", "program": "our DFT code", "known_error": "In our tests on 61 crystals, our DFT code and VASP agreed within 0.05 eV on a centre and 1 point on a share nine times in ten, but another choice of orbitals often changes a share by 10 to 60% of itself, and typically moves a centre by 0.1 eV, or by 0.3 for an early metal's d and 0.7 for a metal's p."}, "notes": ["Our DFT code projects the states on free atoms' orbitals, made orthogonal by Löwdin's method, and our own script averages over energy, so counts and shares are approximate.", "A shell's centre is the mean energy of the middle 80% of its filled states, over all its element's atoms, and its marks are the means around their 10% and 90% points. Its count includes its share of the bonds, so a formally empty shell has one too.", "Energies are from the Fermi level, and states are counted down to −12 eV, or −17 for La 5d, Ge 4s and Ge 4p. A shell may have gaps between its marks, so its centre is a mean and needn't be a level. Weight in a distant band can pull a mark far out, and the centre too.", "Densities of states are of both spins, and are converged to about 5%, except beside narrow peaks and in dips. Those at the Fermi level are averaged over about 0.1 eV, so beside a steep edge they take in its tail.", "The rest of the states lies in shells that aren't named, such as most elements' outer s, or in no orbital, as between the atoms. Most metals' empty p shells aren't projected on, so their neighbours' counts and shares take in part of that weight.", "The d shell of La is wide enough to take in part of the neighbours' states, so its weight in the filled states and at the Fermi level can be too high.", "The f shell of La is empty in the free atom, so its count is mixed in from other states, and its weight in the filled states and at the Fermi level depends much on the projection.", "These states are calculated without spin–orbit coupling, which would split Pt 5d."], "structure": {"cell": {"a": 8.123, "b": 12.706, "c": 4.611}, "sites": [["La", "2a", 0, 0, 0], ["La", "4g", 0.1633, 0.2844, 0], ["La", "4h", 0.187, 0.5683, 0.5], ["Pt", "2c", 0, 0.5, 0], ["Ge", "4h", 0.0619, 0.8298, 0.5]], "relaxed_in": "r²SCAN", "starting_structure": "a calculated one from the Alexandria database"}, "values": {"filled_shells": {"La 5d": {"electrons_per_atom": 2.1, "centre_eV": -1.72, "lower_mark_eV": -5.2, "upper_mark_eV": -0.2}, "La 4f": {"electrons_per_atom": 0.2, "centre_eV": -1.54, "lower_mark_eV": -4.2, "upper_mark_eV": -0.2}, "Pt 5d": {"electrons_per_atom": 8.7, "centre_eV": -3.84, "lower_mark_eV": -4.1, "upper_mark_eV": -3.5}, "Ge 4s": {"electrons_per_atom": 1.4, "centre_eV": -7.74, "lower_mark_eV": -8.0, "upper_mark_eV": -7.2}, "Ge 4p": {"electrons_per_atom": 3.0, "centre_eV": -1.57, "lower_mark_eV": -2.4, "upper_mark_eV": -0.7}}, "states_at_the_fermi_level_per_eV_per_atom": 0.62, "mean_states_per_eV_per_atom_in_ranges_from_the_fermi_level": {"−1.5 to 0 eV": 0.84, "−0.3 to 0 eV": 0.97, "0 to 0.3 eV": 0.6, "0 to 1.5 eV": 1.04}, "shares_at_the_fermi_level_percent": {"La 5d": 72, "La 4f": 7, "Ge 4p": 6, "Pt 5d": 2, "the rest": 13}, "states_at_the_fermi_level_per_eV_per_atom_of_its_element": {"La 5d": 0.71, "La 4f": 0.068, "Pt 5d": 0.1, "Ge 4s": 0.005, "Ge 4p": 0.15}}, "ground_state": {"method": "r²SCAN", "program": "our DFT code", "energy_above_hull_meV_per_atom": 12, "magnetic_order": "none"}, "notes_on_the_results": {"notes": ["Within 1.5 eV of the Fermi level the density of states, per eV and atom and averaged over about 0.1 eV, is highest (1.55) at the upper end of that range. Within 1.5 eV of the Fermi level it is lowest (0.33) at −0.50 eV."]}, "run_times": {"this_property": ["Our DFT code, r²SCAN single point with density of states (16 atoms, 120 k-points, 672-point k-mesh for the density of states): 74 s on 16 vCPUs (AMD EPYC)."]}}